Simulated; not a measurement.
{"material": "amorphous ScYO₃ on GaAs", "family": "amorphous insulators on silicon, germanium and other cubic channels", "design": {"channel": "GaAs", "host": "Y", "guest": "Sc", "share": 0.5, "nitrogen": 0}, "what": "one periodic stack of amorphous ScYO₃ and GaAs(001), with two interfaces", "formula": "Ga48Sc26Y26As40O90", "method": "A stack is periodic, with two abrupt interfaces on GaAs(001), and has no native oxide, interlayer, hydrogen or fixed charge. Both of the channel's faces end in Ga. The insulator has just enough extra anions to take the electrons of the faces' cut bonds. The insulator was melted and quenched between the faces by the learned potential PET-MAD, with every mass set to 25 u, under restraints that keep the channel whole, its back bonds free of anions, the anions apart and the film unpolarised. Then r²SCAN relaxed it for up to about eight steps at one k-point, with the channel's inner planes held, and lined up the two sides by the potentials at their atoms. The insulator's edges are medians over 6 cells of the glass alone, which PET-MAD quenched and r²SCAN relaxed. They are from PBE0 with 1/ε∞ of exact exchange, in one snapshot of PET-MAD's zero-point and 300 K vibrations. The channel's edges are HSE06's at r²SCAN's lattice, with the valence edge raised as spin–orbit coupling raises r²SCAN's. The code is our DFT code, but for the channel's lattice and spin–orbit shift and the glass's ε∞, which are VASP's.", "check_against_measurements": {"summary": "This method failed its check, against internal photoemission from one group on 12 channels and photoemission from seven groups on silicon. Between channels, a change in the insulator's conduction edge over the channel's valence edge was 0.68 eV off (root mean square), where 0.5 was allowed and predicting no change gives 0.70. A change of insulator was 0.69 eV off for electrons, against 0.64, and 0.87 for holes, against 0.92. Without silica, both were about twice as far off as predicting no change. Against internal photoemission, the conduction edges of insulators other than silica lay 0.5 eV too low on silicon, on average, and 0.5 eV too high on germanium. Barriers for holes were 0.7 eV too high on average, and Al₂O₃'s and HfO₂'s on silicon 0.9 to 2.3 eV too high. Nine of the alloy channels weren't compared, SiGe among them. The channel's gap, which the barrier for electrons subtracts, is unchecked, as are the density, the permittivity and the bonds.", "properties": {}}, "caveats": ["The potential feels no long-range field, and it sets where the ions near the interface end up, and so the interface's dipole. Melting eight pairs again in r²SCAN moved their mean barriers by up to 0.7 eV, and the standard errors leave that out.", "A stack has a gap if r²SCAN gives it over 0.3 eV at its one k-point. The others are averaged in, and the mean is unsound if they are the majority.", "By our own rule, a cell is partly crystallised if its cations' strongest Bragg peak is over half a perfect crystal's. Glassy ones have 0.15 to 0.4 of it, and some lie between.", "The hybrid's gaps of these glasses can miss those of real films by about 2 eV either way. Silica's is 9.9 eV against a measured 8.9 (Afanas'ev and Stesmans, 2000)."], "this_stack": {"electron_barrier_ev": 1.766, "hole_barrier_ev": 2.882, "r2scan_gap_at_one_k_point_ev": 1.83}, "mean_of_all_stacks": {"electron_barrier_ev": 1.912, "hole_barrier_ev": 2.736, "percent_with_a_gap": 100.0}, "partly_crystallised": false, "strongest_bragg_peak_of_the_cations": 0.272, "mean_atom_of_the_channel_faces": {"bonds_to_insulator_anions": 2.0, "bonds_to_insulator_cations": 0.062, "bonds_along_the_face": 0.0, "share_with_under_four_bonds": 0.0}, "largest_force_left_ev_angstrom": 0.075, "quench_ps": 13.8, "structure_from_learned_potential": {"lattice_angstrom": [[11.336, 0.0, 0.0], [0.0, 11.336, 0.0], [0.0, 0.0, 32.458]], "sites_fractional": [["Ga", 0.0204, 0.0086, 0.4351], ["Ga", 0.2295, 0.2415, 0.4303], ["Ga", 0.9729, 0.5296, 0.4416], ["Ga", 0.2758, 0.7708, 0.4362], ["Ga", 0.4845, 0.9832, 0.4402], ["Ga", 0.7988, 0.2869, 0.4457], ["Ga", 0.5127, 0.5117, 0.4388], ["Ga", 0.7167, 0.7401, 0.4389], ["As", 0.117, 0.3959, 0.3964], ["As", 0.3795, 0.1268, 0.3942], ["As", 0.1285, 0.8699, 0.3927], ["As", 0.3784, 0.6238, 0.3937], ["As", 0.6337, 0.3713, 0.3994], ["As", 0.8751, 0.1287, 0.3979], ["As", 0.6172, 0.8779, 0.3935], ["As", 0.8603, 0.6375, 0.3926], ["Ga", 0.0015, 0.2553, 0.3519], ["Ga", 0.2531, 0.0016, 0.3497], ["Ga", 0.999, 0.7499, 0.3493], ["Ga", 0.2488, 0.5014, 0.3501], ["Ga", 0.5048, 0.251, 0.3512], ["Ga", 0.749, 0.0039, 0.3514], ["Ga", 0.4999, 0.7495, 0.349], ["Ga", 0.747, 0.4981, 0.3504], ["As", 0.125, 0.125, 0.3056], ["As", 0.375, 0.375, 0.3056], ["As", 0.125, 0.625, 0.3056], ["As", 0.375, 0.875, 0.3056], ["As", 0.625, 0.125, 0.3056], ["As", 0.875, 0.375, 0.3056], ["As", 0.625, 0.625, 0.3056], ["As", 0.875, 0.875, 0.3056], ["Ga", 0.0, 0.0, 0.2619], ["Ga", 0.25, 0.25, 0.2619], ["Ga", 0.0, 0.5, 0.2619], ["Ga", 0.25, 0.75, 0.2619], ["Ga", 0.5, 0.0, 0.2619], ["Ga", 0.75, 0.25, 0.2619], ["Ga", 0.5, 0.5, 0.2619], ["Ga", 0.75, 0.75, 0.2619], ["As", 0.125, 0.375, 0.2183], ["As", 0.375, 0.125, 0.2183], ["As", 0.125, 0.875, 0.2183], ["As", 0.375, 0.625, 0.2183], ["As", 0.625, 0.375, 0.2183], ["As", 0.875, 0.125, 0.2183], ["As", 0.625, 0.875, 0.2183], ["As", 0.875, 0.625, 0.2183], ["Ga", 0.0, 0.25, 0.1746], ["Ga", 0.25, 0.0, 0.1746], ["Ga", 0.0, 0.75, 0.1746], ["Ga", 0.25, 0.5, 0.1746], ["Ga", 0.5, 0.25, 0.1746], ["Ga", 0.75, 0.0, 0.1746], ["Ga", 0.5, 0.75, 0.1746], ["Ga", 0.75, 0.5, 0.1746], ["As", 0.125, 0.125, 0.131], ["As", 0.375, 0.375, 0.131], ["As", 0.125, 0.625, 0.131], ["As", 0.375, 0.875, 0.131], ["As", 0.625, 0.125, 0.131], ["As", 0.875, 0.375, 0.131], ["As", 0.625, 0.625, 0.131], ["As", 0.875, 0.875, 0.131], ["Ga", 0.0092, 0.9916, 0.0859], ["Ga", 0.2523, 0.2515, 0.0879], ["Ga", 0.0024, 0.4992, 0.0846], ["Ga", 0.2531, 0.7483, 0.0828], ["Ga", 0.5048, 0.9943, 0.0874], ["Ga", 0.7567, 0.2457, 0.0885], ["Ga", 0.497, 0.5035, 0.087], ["Ga", 0.7541, 0.7477, 0.0854], ["As", 0.1428, 0.3826, 0.041], ["As", 0.3848, 0.1279, 0.0475], ["As", 0.1365, 0.8762, 0.0348], ["As", 0.3832, 0.626, 0.0367], ["As", 0.6341, 0.3793, 0.0487], ["As", 0.8864, 0.1229, 0.0446], ["As", 0.6291, 0.8734, 0.0406], ["As", 0.88, 0.6254, 0.038], ["Ga", 0.0426, 0.2274, 0.0052], ["Ga", 0.2669, 0.0251, 0.9963], ["Ga", 0.9862, 0.7673, 0.9917], ["Ga", 0.2944, 0.4731, 0.991], ["Ga", 0.5132, 0.2572, 0.0064], ["Ga", 0.7757, 0.9866, 0.0007], ["Ga", 0.5304, 0.7332, 0.9917], ["Ga", 0.7285, 0.5129, 0.9997], ["O", 0.8951, 0.7625, 0.723], ["O", 0.3829, 0.6367, 0.7634], ["O", 0.2361, 0.962, 0.5553], ["O", 0.3776, 0.0265, 0.9542], ["O", 0.1898, 0.2118, 0.6369], ["Y", 0.5946, 0.4561, 0.9175], ["O", 0.6824, 0.1695, 0.8124], ["O", 0.8706, 0.8743, 0.9778], ["O", 0.033, 0.9243, 0.7922], ["O", 0.6779, 0.6389, 0.7655], ["O", 0.9164, 0.2101, 0.8785], ["Y", 0.9758, 0.3353, 0.7435], ["Y", 0.6333, 0.2586, 0.7489], ["O", 0.5969, 0.1192, 0.7028], ["O", 0.1636, 0.4416, 0.634], ["Y", 0.9947, 0.5388, 0.6313], ["O", 0.0332, 0.4694, 0.5624], ["Sc", 0.2377, 0.6279, 0.7242], ["O", 0.4302, 0.1785, 0.8014], ["Y", 0.8648, 0.0866, 0.5832], ["O", 0.5917, 0.3993, 0.8022], ["O", 0.1885, 0.1329, 0.7987], ["O", 0.4598, 0.4696, 0.4917], ["O", 0.8381, 0.9615, 0.8408], ["Y", 0.044, 0.8387, 0.6901], ["Y", 0.1517, 0.6466, 0.9044], ["Y", 0.37, 0.2104, 0.9303], ["Sc", 0.4503, 0.0282, 0.6923], ["O", 0.7619, 0.1732, 0.6335], ["O", 0.0009, 0.6373, 0.4837], ["O", 0.9106, 0.4602, 0.6911], ["O", 0.0086, 0.2064, 0.5566], ["Sc", 0.2964, 0.4521, 0.8682], ["Sc", 0.3697, 0.3418, 0.5251], ["O", 0.4829, 0.102, 0.8796], ["O", 0.0109, 0.7331, 0.9371], ["O", 0.8663, 0.4361, 0.8013], ["Y", 0.3007, 0.7429, 0.8156], ["O", 0.6475, 0.9043, 0.8847], ["O", 0.6104, 0.6315, 0.4592], ["Y", 0.7814, 0.6078, 0.7071], ["Sc", 0.1543, 0.825, 0.5986], ["O", 0.1229, 0.4854, 0.867], ["O", 0.2666, 0.4551, 0.5567], ["O", 0.1176, 0.7051, 0.6457], ["O", 0.4043, 0.355, 0.9782], ["O", 0.722, 0.5197, 0.5419], ["O", 0.4293, 0.3523, 0.7312], ["O", 0.5051, 0.8046, 0.5301], ["Y", 0.3203, 0.5606, 0.6108], ["O", 0.1863, 0.9638, 0.6418], ["Sc", 0.52, 0.4528, 0.6778], ["Sc", 0.618, 0.1627, 0.5158], ["O", 0.3577, 0.8992, 0.4619], ["O", 0.225, 0.1785, 0.8852], ["O", 0.0456, 0.0152, 0.7162], ["Sc", 0.8238, 0.2807, 0.8326], ["O", 0.0145, 0.9569, 0.49], ["O", 0.6335, 0.3859, 0.6348], ["Sc", 0.9351, 0.8131, 0.512], ["O", 0.2761, 0.2597, 0.4838], ["Y", 0.5507, 0.7799, 0.7579], ["Y", 0.5353, 0.7404, 0.8815], ["Y", 0.8689, 0.8281, 0.7869], ["O", 0.7445, 0.4091, 0.9566], ["O", 0.0193, 0.0049, 0.8997], ["Y", 0.7819, 0.2324, 0.9333], ["Sc", 0.6639, 0.893, 0.5334], ["Sc", 0.2945, 0.2421, 0.7664], ["O", 0.1915, 0.7976, 0.7359], ["O", 0.1291, 0.7112, 0.8415], ["O", 0.9376, 0.2117, 0.7929], ["O", 0.6894, 0.3164, 0.8797], ["O", 0.6429, 0.5859, 0.8709], ["Sc", 0.7312, 0.5538, 0.8162], ["Sc", 0.1419, 0.3268, 0.5843], ["Y", 0.0073, 0.0734, 0.8314], ["Sc", 0.5448, 0.2569, 0.845], ["O", 0.255, 0.7107, 0.4886], ["O", 0.5015, 0.591, 0.5952], ["Sc", 0.2791, 0.0792, 0.6039], ["O", 0.6705, 0.4158, 0.7118], ["O", 0.1654, 0.1442, 0.9745], ["Y", 0.8674, 0.3953, 0.5374], ["Sc", 0.3376, 0.8354, 0.5227], ["O", 0.1198, 0.1308, 0.4488], ["Sc", 0.445, 0.4692, 0.7776], ["O", 0.4424, 0.356, 0.8873], ["O", 0.8512, 0.416, 0.6099], ["O", 0.8446, 0.6617, 0.6392], ["O", 0.1591, 0.2773, 0.7199], ["O", 0.8663, 0.6691, 0.8237], ["Y", 0.5488, 0.7816, 0.6401], ["Sc", 0.3238, 0.085, 0.8402], ["Y", 0.5604, 0.6131, 0.5256], ["O", 0.5123, 0.2605, 0.5504], ["Y", 0.7838, 0.0479, 0.6845], ["O", 0.7647, 0.2454, 0.5005], ["O", 0.5673, 0.1912, 0.9571], ["O", 0.6973, 0.8892, 0.6554], ["O", 0.8261, 0.228, 0.7144], ["Sc", 0.6689, 0.9904, 0.8288], ["O", 0.9166, 0.9666, 0.6371], ["O", 0.3007, 0.0803, 0.7226], ["O", 0.7407, 0.0358, 0.9458], ["O", 0.6712, 0.0676, 0.5625], ["O", 0.8998, 0.4034, 0.4672], ["O", 0.6739, 0.7615, 0.5844], ["Y", 0.6995, 0.553, 0.6066], ["Sc", 0.8177, 0.8246, 0.6148], ["Y", 0.1394, 0.6065, 0.5293], ["O", 0.3389, 0.5381, 0.6804], ["O", 0.9616, 0.2483, 0.9575], ["O", 0.5762, 0.018, 0.4856], ["O", 0.2516, 0.5114, 0.9388], ["O", 0.8437, 0.9083, 0.5568], ["O", 0.2594, 0.2094, 0.5606], ["O", 0.6111, 0.6007, 0.9709], ["Sc", 0.2661, 0.3555, 0.6742], ["O", 0.4152, 0.3341, 0.6438], ["Sc", 0.1569, 0.1079, 0.6859], ["O", 0.2756, 0.7198, 0.5736], ["Y", 0.0318, 0.5645, 0.8144], ["O", 0.6899, 0.9089, 0.7747], ["Y", 0.5597, 0.2143, 0.6143], ["Sc", 0.0688, 0.1616, 0.9176], ["Y", 0.1461, 0.1127, 0.515], ["Y", 0.8645, 0.8998, 0.9087], ["O", 0.3156, 0.3977, 0.8081], ["O", 0.4772, 0.8588, 0.6994], ["Sc", 0.5526, 0.001, 0.9306], ["O", 0.3549, 0.6279, 0.8695], ["O", 0.5078, 0.8193, 0.9443], ["O", 0.438, 0.0606, 0.6309], ["O", 0.115, 0.535, 0.7533], ["Sc", 0.1811, 0.9664, 0.7652], ["O", 0.4946, 0.8034, 0.8208], ["O", 0.0349, 0.7516, 0.5603], ["O", 0.6103, 0.6246, 0.6718], ["O", 0.7644, 0.8046, 0.4889], ["Sc", 0.7873, 0.3382, 0.6645], ["O", 0.2879, 0.9314, 0.8145]]}, "structure_after_r2scan": {"lattice_angstrom": [[11.336, 0.0, 0.0], [0.0, 11.336, 0.0], [0.0, 0.0, 32.458]], "sites_fractional": [["Ga", 0.0127, 0.004, 0.4347], ["Ga", 0.2225, 0.2353, 0.4302], ["Ga", 0.9668, 0.5262, 0.4423], ["Ga", 0.2692, 0.7672, 0.4375], ["Ga", 0.4769, 0.9777, 0.4406], ["Ga", 0.7928, 0.2843, 0.4448], ["Ga", 0.5075, 0.509, 0.4395], ["Ga", 0.711, 0.7366, 0.4389], ["As", 0.114, 0.394, 0.397], ["As", 0.3757, 0.1243, 0.3944], ["As", 0.1252, 0.8675, 0.3929], ["As", 0.3746, 0.623, 0.3944], ["As", 0.6299, 0.3708, 0.3992], ["As", 0.8705, 0.127, 0.3973], ["As", 0.613, 0.8762, 0.3938], ["As", 0.8572, 0.6365, 0.3929], ["Ga", 0.9994, 0.2533, 0.352], ["Ga", 0.2508, 0.999, 0.3498], ["Ga", 0.997, 0.7478, 0.3493], ["Ga", 0.247, 0.4998, 0.3504], ["Ga", 0.5027, 0.2494, 0.3513], ["Ga", 0.7462, 0.0015, 0.3513], ["Ga", 0.4974, 0.7471, 0.3492], ["Ga", 0.7452, 0.4968, 0.3505], ["As", 0.125, 0.125, 0.3056], ["As", 0.375, 0.375, 0.3056], ["As", 0.125, 0.625, 0.3056], ["As", 0.375, 0.875, 0.3056], ["As", 0.625, 0.125, 0.3056], ["As", 0.875, 0.375, 0.3056], ["As", 0.625, 0.625, 0.3056], ["As", 0.875, 0.875, 0.3056], ["Ga", 0.0, 0.0, 0.2619], ["Ga", 0.25, 0.25, 0.2619], ["Ga", 0.0, 0.5, 0.2619], ["Ga", 0.25, 0.75, 0.2619], ["Ga", 0.5, 0.0, 0.2619], ["Ga", 0.75, 0.25, 0.2619], ["Ga", 0.5, 0.5, 0.2619], ["Ga", 0.75, 0.75, 0.2619], ["As", 0.125, 0.375, 0.2183], ["As", 0.375, 0.125, 0.2183], ["As", 0.125, 0.875, 0.2183], ["As", 0.375, 0.625, 0.2183], ["As", 0.625, 0.375, 0.2183], ["As", 0.875, 0.125, 0.2183], ["As", 0.625, 0.875, 0.2183], ["As", 0.875, 0.625, 0.2183], ["Ga", 0.0, 0.25, 0.1746], ["Ga", 0.25, 0.0, 0.1746], ["Ga", 0.0, 0.75, 0.1746], ["Ga", 0.25, 0.5, 0.1746], ["Ga", 0.5, 0.25, 0.1746], ["Ga", 0.75, 0.0, 0.1746], ["Ga", 0.5, 0.75, 0.1746], ["Ga", 0.75, 0.5, 0.1746], ["As", 0.125, 0.125, 0.131], ["As", 0.375, 0.375, 0.131], ["As", 0.125, 0.625, 0.131], ["As", 0.375, 0.875, 0.131], ["As", 0.625, 0.125, 0.131], ["As", 0.875, 0.375, 0.131], ["As", 0.625, 0.625, 0.131], ["As", 0.875, 0.875, 0.131], ["Ga", 0.0059, 0.9925, 0.0858], ["Ga", 0.2507, 0.2524, 0.0876], ["Ga", 0.0021, 0.4989, 0.0845], ["Ga", 0.2524, 0.7482, 0.0831], ["Ga", 0.5026, 0.9956, 0.087], ["Ga", 0.7558, 0.2461, 0.0887], ["Ga", 0.4958, 0.5036, 0.0867], ["Ga", 0.7529, 0.7477, 0.0849], ["As", 0.139, 0.3809, 0.0402], ["As", 0.381, 0.1284, 0.0467], ["As", 0.1341, 0.8761, 0.0356], ["As", 0.3786, 0.6235, 0.0365], ["As", 0.6314, 0.3774, 0.0487], ["As", 0.8793, 0.1213, 0.0441], ["As", 0.6228, 0.8701, 0.0403], ["As", 0.876, 0.6211, 0.0377], ["Ga", 0.034, 0.2263, 0.005], ["Ga", 0.259, 0.0258, 0.996], ["Ga", 0.9836, 0.7651, 0.9935], ["Ga", 0.2883, 0.4712, 0.9895], ["Ga", 0.5091, 0.2581, 0.0056], ["Ga", 0.7658, 0.9842, 0.0002], ["Ga", 0.5248, 0.7285, 0.9911], ["Ga", 0.724, 0.5082, 0.9987], ["O", 0.877, 0.7528, 0.7243], ["O", 0.3688, 0.6305, 0.7594], ["O", 0.2233, 0.953, 0.5559], ["O", 0.3661, 0.0223, 0.9532], ["O", 0.176, 0.2052, 0.6367], ["Y", 0.5826, 0.4509, 0.9183], ["O", 0.6655, 0.1606, 0.8126], ["O", 0.8723, 0.877, 0.981], ["O", 0.016, 0.9163, 0.7909], ["O", 0.6545, 0.6201, 0.7645], ["O", 0.9038, 0.2004, 0.8788], ["Y", 0.9509, 0.3058, 0.7439], ["Y", 0.6066, 0.2445, 0.7496], ["O", 0.5759, 0.1001, 0.7044], ["O", 0.1547, 0.4339, 0.6341], ["Y", 0.9834, 0.5234, 0.6339], ["O", 0.0219, 0.4625, 0.5636], ["Sc", 0.2268, 0.6339, 0.7184], ["O", 0.4153, 0.1728, 0.8007], ["Y", 0.855, 0.0755, 0.5856], ["O", 0.57, 0.39, 0.8009], ["O", 0.172, 0.1292, 0.7997], ["O", 0.4545, 0.4659, 0.4922], ["O", 0.8276, 0.9427, 0.8451], ["Y", 0.0261, 0.8349, 0.6928], ["Y", 0.135, 0.6378, 0.9021], ["Y", 0.3601, 0.2094, 0.9308], ["Sc", 0.4306, 0.0114, 0.6907], ["O", 0.7448, 0.1575, 0.6349], ["O", 0.9907, 0.6335, 0.4852], ["O", 0.8948, 0.4423, 0.6925], ["O", 0.9972, 0.197, 0.5572], ["Sc", 0.2794, 0.444, 0.8677], ["Sc", 0.3616, 0.3358, 0.5243], ["O", 0.4611, 0.1079, 0.8805], ["O", 0.0025, 0.7368, 0.9371], ["O", 0.8487, 0.4164, 0.7979], ["Y", 0.271, 0.7354, 0.8106], ["O", 0.6026, 0.906, 0.8793], ["O", 0.6056, 0.6283, 0.4596], ["Y", 0.7689, 0.5931, 0.7087], ["Sc", 0.1452, 0.814, 0.6018], ["O", 0.105, 0.475, 0.866], ["O", 0.2542, 0.4462, 0.5555], ["O", 0.1119, 0.6977, 0.6515], ["O", 0.4051, 0.3601, 0.9765], ["O", 0.7148, 0.506, 0.5422], ["O", 0.408, 0.3439, 0.7297], ["O", 0.4963, 0.8008, 0.5326], ["Y", 0.3137, 0.546, 0.6097], ["O", 0.1728, 0.9576, 0.6424], ["Sc", 0.5079, 0.4431, 0.6767], ["Sc", 0.611, 0.1565, 0.5148], ["O", 0.3509, 0.8945, 0.4631], ["O", 0.2149, 0.1864, 0.8853], ["O", 0.0326, 0.0133, 0.7169], ["Sc", 0.8083, 0.2674, 0.833], ["O", 0.0054, 0.9496, 0.4895], ["O", 0.6211, 0.3729, 0.6338], ["Sc", 0.927, 0.8065, 0.5129], ["O", 0.2703, 0.2507, 0.4836], ["Y", 0.5334, 0.7662, 0.7562], ["Y", 0.5062, 0.7339, 0.8784], ["Y", 0.8567, 0.8131, 0.7894], ["O", 0.7372, 0.4045, 0.9554], ["O", 0.0201, 0.0023, 0.9009], ["Y", 0.7695, 0.2254, 0.9334], ["Sc", 0.6561, 0.8886, 0.533], ["Sc", 0.2775, 0.2376, 0.7668], ["O", 0.1838, 0.8007, 0.7372], ["O", 0.0997, 0.7021, 0.8399], ["O", 0.9166, 0.1885, 0.7938], ["O", 0.6768, 0.3121, 0.8789], ["O", 0.6165, 0.5794, 0.8689], ["Sc", 0.708, 0.5365, 0.8154], ["Sc", 0.1317, 0.3181, 0.5844], ["Y", 0.9944, 0.0594, 0.8331], ["Sc", 0.5275, 0.2531, 0.8455], ["O", 0.2448, 0.7057, 0.4897], ["O", 0.4944, 0.5801, 0.5946], ["Sc", 0.2638, 0.072, 0.6037], ["O", 0.652, 0.3974, 0.7113], ["O", 0.158, 0.1453, 0.9742], ["Y", 0.8606, 0.3836, 0.5372], ["Sc", 0.328, 0.8289, 0.5242], ["O", 0.1114, 0.1264, 0.4486], ["Sc", 0.4251, 0.4649, 0.7755], ["O", 0.43, 0.356, 0.8867], ["O", 0.8425, 0.3997, 0.6111], ["O", 0.8361, 0.6483, 0.6403], ["O", 0.1434, 0.2694, 0.7199], ["O", 0.8471, 0.6463, 0.821], ["Y", 0.536, 0.7627, 0.6376], ["Sc", 0.3085, 0.082, 0.8412], ["Y", 0.5587, 0.6099, 0.5264], ["O", 0.5015, 0.2498, 0.5495], ["Y", 0.7604, 0.0303, 0.6859], ["O", 0.756, 0.2403, 0.4989], ["O", 0.5615, 0.1894, 0.9566], ["O", 0.6801, 0.8766, 0.6526], ["O", 0.8042, 0.2093, 0.7151], ["Sc", 0.6621, 0.9827, 0.8282], ["O", 0.9029, 0.9506, 0.6402], ["O", 0.2874, 0.0721, 0.7227], ["O", 0.7305, 0.0224, 0.9441], ["O", 0.6657, 0.0629, 0.5616], ["O", 0.8945, 0.3988, 0.467], ["O", 0.6687, 0.742, 0.5828], ["Y", 0.6931, 0.5383, 0.6067], ["Sc", 0.8066, 0.8105, 0.615], ["Y", 0.1287, 0.6006, 0.5307], ["O", 0.3329, 0.5303, 0.6785], ["O", 0.9501, 0.2449, 0.9576], ["O", 0.5703, 0.0091, 0.4862], ["O", 0.2399, 0.5039, 0.9372], ["O", 0.8339, 0.8998, 0.5582], ["O", 0.2486, 0.2019, 0.5603], ["O", 0.6074, 0.5972, 0.9709], ["Sc", 0.2563, 0.3487, 0.6751], ["O", 0.401, 0.328, 0.6414], ["Sc", 0.1452, 0.1015, 0.686], ["O", 0.2668, 0.7112, 0.5758], ["Y", 0.016, 0.5491, 0.8124], ["O", 0.6785, 0.8932, 0.7756], ["Y", 0.5454, 0.2031, 0.613], ["Sc", 0.0596, 0.1645, 0.9173], ["Y", 0.1367, 0.105, 0.5147], ["Y", 0.8764, 0.8897, 0.9127], ["O", 0.2973, 0.3925, 0.8068], ["O", 0.4598, 0.8407, 0.6958], ["Sc", 0.5376, 0.9927, 0.9292], ["O", 0.3252, 0.6235, 0.8666], ["O", 0.497, 0.8107, 0.9434], ["O", 0.4223, 0.0539, 0.6301], ["O", 0.1135, 0.5514, 0.7532], ["Sc", 0.1665, 0.9654, 0.7658], ["O", 0.4655, 0.7853, 0.8166], ["O", 0.0257, 0.7451, 0.5628], ["O", 0.6031, 0.6099, 0.6708], ["O", 0.757, 0.7996, 0.4896], ["Sc", 0.7705, 0.3222, 0.665], ["O", 0.2647, 0.9259, 0.8178]]}, "definitions": "The barrier for holes is the channel's valence edge less the insulator's, and that for electrons is the insulator's conduction edge less the channel's. By our own rule, the glass's valence edge passes over one filled level for every 20 anions, which in oxides usually puts it 0.2 to 0.7 eV under the highest, and with nitrogen can put it further. Its conduction edge passes over up to as many empty levels that are spread over fewer than ten atoms.", "run_times": ["r²SCAN and HSE06 on the channel's crystal in our DFT code (8 atoms): 46 s on 16 vCPUs (Intel Xeon).", "melt, quench and vibrations of the glass with PET-MAD, 6 runs (100 atoms): 1,968 to 2,043 s each on 4 vCPUs (AMD EPYC).", "r²SCAN relaxation of the glass in our DFT code, 6 runs (100 atoms): 74 to 296 s each on 16 vCPUs (AMD EPYC).", "levels of the glass in our DFT code, once with HSE06 and twice with dielectric-dependent PBE0, 6 runs (100 atoms): 212 to 437 s each on 16 vCPUs (AMD EPYC, Intel Xeon).", "melt and quench of the insulator on the channel with PET-MAD, 10 runs (230 atoms): 537 to 1,473 s each on 16 vCPUs (AMD EPYC, Intel Xeon).", "r²SCAN relaxation of the stack in our DFT code, 10 runs (230 atoms): 190 to 780 s each on 16 vCPUs (AMD EPYC, Intel Xeon)."]}